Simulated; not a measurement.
{"formula": "Mg2CoNpO6", "space_group": "R3", "property": "relaxed structure and formation energy", "method": {"name": "r²SCAN+U (U = 2.3 eV on Co and 1 eV on Np)", "program": "dft", "known_error": "On 18 oxides and halides of Np and Pu in our tests, each left out of the fit of its elements' energies, it missed measured formation enthalpies by 0.04 eV per atom on average, but, partly against estimated enthalpies, it put some halides 0.05 to 0.27 too low."}, "notes": ["A learned potential took the relaxation's first steps, and DFT finished it. No distortion of lower symmetry was looked for, except any that an order of spins or orbitals brings, so the crystal may be unstable against one.", "The values with spin–orbit coupling rest on a further run, with no atom moved and the spins started along c. All the others leave it out.", "The hull is built from a list of measured and predicted phases of these elements, in the same method. Most of those were relaxed by a learned potential and then loosely by DFT, which in a few left the potential's cell as it was.", "The energies of the metals with a U, and of O₂, F₂ and Cl₂, each have a shift that is fitted to measured formation enthalpies.", "A label such as Mg1 counts that element's sites, in the structure's order.", "The formation energy is relative to hcp Mg, Co's fitted energy, Np's fitted energy and O₂'s fitted energy.", "Our list of phases has no other structure of this formula, so none was compared.", "The moments on neptunium are the spins alone, without the orbital moment, which opposes the spin and is usually as large or larger. The real moments on neptunium, and their order, may be quite different, or they may vanish.", "Neptunium has no stable isotope, so this crystal is radioactive.", "The formation energy isn't corrected for spin–orbit coupling.", "In our tests on oxides, the gap in r²SCAN with a U missed measured ones by 0.5 eV on average, and was about as often too wide as too narrow.", "With spin–orbit coupling a gap in r²SCAN+U is usually too narrow, so it needn't be nearer the real one than the gap without.", "r²SCAN+U can choose the wrong magnetic order, or give one to a crystal that really has none."], "caution": "Some of these results are doubtful; see the notes after them.", "structure": {"cell": {"a": 5.278, "c": 14.202}, "sites": [["Mg", "3a", 0, 0, 0], ["Mg", "3a", 0, 0, 0.4938], ["Co", "3a", 0, 0, 0.2062], ["Np", "3a", 0, 0, 0.7001], ["O", "9b", 0.0313, 0.3583, 0.7704], ["O", "9b", 0.0336, 0.668, 0.2723]], "relaxed_in": "r²SCAN+U (U = 2.3 eV on Co and 1 eV on Np)", "before_relaxation": {"source": "a calculated one from the Alexandria database", "space_group": "R3", "cell": {"a": 5.322, "c": 14.345}, "sites": [["Mg", "3a", 0, 0, 0], ["Mg", "3a", 0, 0, 0.4935], ["Co", "3a", 0, 0, 0.2062], ["Np", "3a", 0, 0, 0.6998], ["O", "9b", 0.0316, 0.3563, 0.7703], ["O", "9b", 0.0346, 0.6701, 0.2729]]}}, "values": {"formation_energy_eV_per_atom": -2.614, "energy_above_hull_meV_per_atom": 60, "band_gap_eV": 2.14, "gap_is_direct": false, "least_direct_gap_eV": 2.3, "density_g_per_cm3": 6.41, "volume_Å3_per_atom": 11.42, "magnetic_order": "ferromagnetic", "kind_of_order_is_decided_in_this_method": true, "net_moment_μB_per_formula_unit": 4.0, "band_gap_with_spin_orbit_eV": 2.02, "dimensions_of_bonding": 3, "is_polar": true, "nearest_neighbours_Å": {"Mg–O": 2.03, "Co–O": 2.07, "Np–O": 2.07}, "neighbours": {"Mg1": "6 O (3 at 2.05 and 3 at 2.18 Å) [MgO₆ octahedron, angles 79 to 103°]", "Mg2": "6 O (3 at 2.03 and 3 at 2.24 Å) [MgO₆ octahedron, uneven bonds, angles 75 to 105°]", "Co": "6 O (3 at 2.07 and 3 at 2.17 Å) [CoO₆ octahedron, angles 80 to 101°]", "Np": "6 O (3 at 2.07 and 3 at 2.08 Å) [NpO₆ octahedron, angles 83 to 99°]", "O1": "2 Mg at 2.03 and 2.18 Å, 1 Np at 2.07 Å and 1 Co at 2.17 Å", "O2": "2 Mg at 2.05 and 2.24 Å, 1 Co at 2.07 Å and 1 Np at 2.08 Å"}, "shortest_distances_of_other_pairs_Å": {"Mg–Co": 2.93, "Mg–Np": 2.93, "Mg–Mg": 3.81, "Co–Np": 3.81}, "lowest_mixture_of_other_formulas": [{"formula": "MgNpO4", "space_group": "Cmmm", "share_of_atoms": 0.4, "formation_energy_eV_per_atom": -2.975, "structure_is_by_analogy": true}, {"formula": "MgO", "space_group": "Fm-3m", "share_of_atoms": 0.267, "formation_energy_eV_per_atom": -3.047, "structure_is_from": "the Materials Project"}, {"formula": "Co3O4", "space_group": "Fd-3m", "share_of_atoms": 0.233, "formation_energy_eV_per_atom": -1.309, "structure_is_from": "the Materials Project"}, {"formula": "NpO2", "space_group": "Fm-3m", "share_of_atoms": 0.1, "formation_energy_eV_per_atom": -3.662, "structure_is_from": "the Materials Project"}], "energy_above_that_mixture_meV_per_atom": 60}, "notes_on_the_results": {"notes": ["Through its 6 O, Mg1 shares a face with 1 Co, edges with 3 Np, and corners with 6 Mg (Mg–O–Mg 129 to 131°) and 3 Co. Through its 6 O, Mg2 shares a face with 1 Np, edges with 3 Co, and corners with 6 Mg (Mg–O–Mg 129 to 131°) and 3 Np. Through its 6 O, Co shares a face with 1 Mg, edges with 3 Mg, and corners with 3 Mg and 6 Np. Through its 6 O, Np shares a face with 1 Mg, edges with 3 Mg, and corners with 3 Mg and 6 Co.", "Occupations of the d and f shells' natural orbitals, out of 1 for each spin, with U = 2.3 eV on Co and 1 eV on Np: Co, majority 1.00 × 3, 0.98 × 2 and minority 0.99 × 2, 0.12 × 2, 0.04; Np, majority 1.00, 0.39 × 3, 0.13 × 3 and minority 0.25 × 3, 0.11 × 3, 0.01. These 5f orbitals are found without spin–orbit coupling, which would mix them, so the real states are combinations of them.", "The electrons with a U may settle in several states, and this is the lowest that a search found in this cell.", "The band gap runs from the top of the valence bands at a point near k = (0, 0, 1.29) in the minority spin to the bottom of the conduction bands at the zone-boundary point k = (0, 0, 1.5) in the other. At their nearest, the two edges' k-points lie 0.09 Å⁻¹ apart. The least direct gap within one spin lies at the zone-boundary point k = (0, 0, 1.5). Here k is in the reciprocal axes of the conventional cell."]}, "run_times": {"relaxation_and_ground_state": ["The learned potential PET-OMat, first guess at the structure, which DFT may not use (10 atoms): 11 s on 4 vCPUs (AMD EPYC).", "r²SCAN+U single point, 14 runs: from 17 s (10 atoms, 4×4×4 k-mesh, spin-polarised, light settings) to 91 s (10 atoms, 7×7×7 k-mesh, spin-polarised) on 4 vCPUs (Intel Xeon), summing to 8.1 min.", "r²SCAN+U single point, 9 runs (spin-polarised): from 15 s (20 atoms, 64 k-points, light settings) to 6.8 min (40 atoms, 128 k-points) on 16 vCPUs, summing to 15 min.", "r²SCAN+U search for the lowest filling of the orbitals, 2 runs (10 atoms, 25 k-points, spin-polarised, light settings): 14 s to 2.4 min each on 4 vCPUs (Intel Xeon).", "r²SCAN+U relaxation (10 atoms, 98 k-points, spin-polarised, 7 steps): 60 s on 16 vCPUs (Intel Xeon).", "r²SCAN+U relaxation (10 atoms, 98 k-points, 9 steps): 2.4 min on 4 vCPUs (Intel Xeon).", "r²SCAN+U single point with band energies, 3 runs (10 atoms, 8×8×8 k-mesh, spin-polarised): from 17 s (bands at 13 k-points) to 22 s (bands at 27 k-points) on 16 vCPUs, summing to 60 s.", "r²SCAN+U single point with band energies (10 atoms, 4×4×4 k-mesh, bands at 16 k-points, spin-polarised): 34 s on 4 vCPUs (Intel Xeon).", "r²SCAN+U+SOC single point with band energies, 2 runs (10 atoms, 4×4×4 k-mesh): 46 s (bands at 16 k-points) and 2.7 min (with a search for the band edges over many further k-points) on 16 vCPUs (Intel Xeon).", "Together these used 6.4 vCPU-hours."]}}